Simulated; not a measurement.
{"formula": "Mg3Ag3Al2", "space_group": "Immm", "property": "electric field gradients and quadrupole couplings", "method": {"name": "r²SCAN", "program": "dft", "known_error": "In our tests on 74 crystals, 83 quadrupole couplings of various elements lay typically 10% from the measured ones, and within 25% four times in five, though small ones can be far off."}, "notes": ["The gradients are for atoms at rest. Vzz is the tensor's principal value of largest size. A coupling is the size of eQVzz/h, for the isotope's tabulated quadrupole moment Q (Stone, IAEA, INDC(NDS)-0833, 2021). A site's number counts its element's sites in the structure's order."], "caution": "Some of these results are doubtful; see the notes after them.", "values": {"sites": {"Mg1": {"Vzz_1e21_V_per_m2": 0.29, "asymmetry": 0.09, "isotope": "25Mg", "quadrupole_coupling_size_MHz": 1.39, "highest_NQR_line_MHz": 0.415}, "Mg2": {"Vzz_1e21_V_per_m2": -0.11, "asymmetry": 0.42, "isotope": "25Mg", "quadrupole_coupling_size_MHz": 0.522, "highest_NQR_line_MHz": 0.152}, "Ag1": {"Vzz_1e21_V_per_m2": -1.71, "asymmetry": 0.94}, "Ag2": {"Vzz_1e21_V_per_m2": 1.43, "asymmetry": 0.37}, "Al": {"Vzz_1e21_V_per_m2": -1.04, "asymmetry": 0.4, "Vzz_axis": "along c", "isotope": "27Al", "quadrupole_coupling_size_MHz": 3.68, "highest_NQR_line_MHz": 1.07}}}, "structure": {"cell": {"a": 3.23, "b": 4.715, "c": 18.62}, "sites": [["Mg", "2a", 0, 0, 0], ["Mg", "4j", 0.5, 0, 0.3757], ["Ag", "2c", 0.5, 0.5, 0], ["Ag", "4j", 0.5, 0, 0.1284], ["Al", "4i", 0, 0, 0.2441]], "relaxed_in": "r²SCAN", "starting_structure": "a calculated one from the Alexandria database"}, "ground_state": {"method": "r²SCAN", "program": "dft", "energy_above_hull_meV_per_atom": 65, "magnetic_order": "none"}, "notes_on_the_results": {"notes": ["By Löwdin's projections, Al's p orbital along the axis of Vzz holds 1.11 electrons, and the two across it 0.77 each on average. These counts move charge from anions to cations, so they compare only between sites with like neighbours, and to about 0.03 electron. In our tests such counts followed large changes of a gradient, but not always those of about 10%.", "At Mg1, Mg2, Ag1 and Ag2, a coarser mesh of k-points may change the gradient by up to a quarter, or by 0.04 × 10²¹ V/m² where it is small.", "Where the asymmetry is near 1, Vzz's sign and axis say little."]}, "run_times": {"this_property": ["r²SCAN single point with electric field gradients, 2 runs (8 atoms): 11 s (1,280 k-points) and 18 s (3,125 k-points) on 16 vCPUs (AMD EPYC).", "r²SCAN single point (8 atoms, 640 k-points): 17 s on 4 vCPUs (AMD EPYC).", "Together these used 8.9 vCPU-minutes."]}}